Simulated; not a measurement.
{"property": "cleavage", "host": "Zr", "host_structure": "hcp", "plane": "(0 0 0 1)", "series": ["The cleavage of hcp Zr", "The cleavage of hcp crystals on (0 0 0 1)"], "definition": "The work of separation is the energy to part the crystal at a cut, per unit area, and so is the sum of the two new faces' energies. The rigid one moves the two sides apart with no atom relaxed, and the traction is its slope with the opening. The cut is the one with the lowest relaxed work that was found in the plane's own cell, and the lowest work also counts any wider cell that was searched. Griffith's toughness is the stress intensity at which a sharp mode-I crack on this plane releases the lowest work, by anisotropic elasticity in plane strain. It is given as a range over the directions of the crack's front. It leaves out lattice trapping and plastic flow, so a ductile metal's real toughness is far higher. The z axis is the plane's normal, so a slab's upper face is (0 0 0 1).", "method": "r²SCAN in VASP 6.6.1 (a patched build), on 6 atoms that are 15.5 Å thick, in a cell of 3.25 × 3.25 Å at 60°, with about 12.5 Å of vacuum once they're apart. The learned potential PET-MAD ranked 1 cut of the plane's own cell, and searched the lowest for other forms, in 32 relaxations from shakes and bursts of heat. It searched 1 doubled cell and the 2×2 one likewise, for reconstructions and stepped cuts, in 179 more. r²SCAN then relaxed the starts that are listed, and every value and structure here is DFT's. No atom was added or removed, and a reconstruction of a longer period would be missed. Proposed forms in which a layer peels off, or a whole dense plane of a clean face slides onto other sites, were left out, since in a metastable crystal they begin another phase. The slab's middle, with 2 of its atoms, was held as in the crystal. The rest was relaxed on 121 k-points, and the energy is on 300 k-points, with Methfessel–Paxton smearing of 0.16 eV and, where its faces differ, a dipole correction. A relaxation had that only if the slab has a gap and its two vacuum levels differ by over 1 eV. The closed cell has the same points in the plane, and its cut was opened by lengthening its third vector, with fewer points along that as it opens, which can move the curve's tail by up to 3% of the work. All values are from plane waves to 600 eV and the PAW dataset Zr_sv_GW. Stresses were corrected for the basis's Pulay stress. Moments, parallel on each face, were tried on any d elements among the atoms that lose bonds. A magnetic state is given if it's over 4 meV lower, so where moments are just setting in, a traction can be too high by a few per cent of the peak. PBEsol, RPBE and r²SCAN+rVV10 repeated the key energies, and the traction at r²SCAN's peak, as single points on its structures, strained to their own lattices, but for r²SCAN+rVV10, which is on r²SCAN's. The other functionals had the starting moments of r²SCAN's magnetic states, and tried no others. Bader's charges aren't given, since this crystal's density seems to have maxima between its atoms, each of which critic2 gives to one neighbour by chance. Neighbours are listed out to 3.89 Å, or to 1.22 times the nearest one's distance if that is more, and gaps are those on the k-mesh. There is no spin–orbit coupling, zero-point motion or temperature.", "known_errors": "The main method missed its check against published measurements, most of them taken from abstracts or at second hand: Griffith's toughness was off by 64% (1.3 MPa√m) at the median of 12 measured planes of metallic crystals, and too low in 9, as plastic flow adds to the real one, and the order was right in 60% of the pairs whose measurements differ by over 30%. The plane of lowest toughness was one that is seen to cleave most readily in 36 of 47 crystals. In a sample of planes, a finer k-mesh or a thicker slab moved the work by under 1%, but by 3% where a face reconstructs deeply. Single points in a second code, our DFT code, on the same structures gave most works within 2%, and all within about 4%. With dispersion a slab still attracts its images: twice the vacuum raised such functionals' works by up to 0.013 J/m², which is 3% of a layered crystal's. A harder search of the wider cells was then added wherever a wider form competes, except in metallic elements, but such a plane may have a still lower one. The traction is that of the cut of the lowest rigid work, and on the learned potential another cut's peak is over 10% lower in 4% of planes.", "doubts": ["Some of these results are doubtful; see the notes after them."], "rigid_work_of_separation_J_per_m2": {"r2SCAN": 3.53, "PBEsol": 3.71, "RPBE": 3.17, "r2SCAN+rVV10": 3.9}, "relaxed_work_of_separation_J_per_m2": {"r2SCAN": 3.43, "PBEsol": 3.54, "RPBE": 3.02, "r2SCAN+rVV10": 3.79}, "agreement_on_the_lowest_work": "The methods span 0.77 J/m², or 22% of their mean size.", "peak_traction_GPa": {"r2SCAN": 18.4, "PBEsol": 18.3, "RPBE": 16.0, "r2SCAN+rVV10": 19.2}, "agreement_on_the_traction": "The methods span 3.2 GPa, or 18% of their mean size.", "opening_at_the_peak_r2SCAN_ang": 0.95, "Griffith_toughness_r2SCAN_MPa_sqrt_m": [0.64, 0.64], "stiffness_along_the_normal_r2SCAN_GPa": 168, "cut": {"bonds_broken_in_the_cell": "3 Zr–Zr of 3.19 Å", "outermost_atoms": "1 Zr on both faces", "gap_between_its_atomic_planes_ang": 2.58, "bonds_broken_per_nm2": 32.9, "rigid_work_per_broken_bond_r2SCAN_eV": 0.67}, "perfect_crystal_r2SCAN": {"space_group": "P6_3/mmc (194)", "conventional_cell_to_which_the_indices_refer": {"a_ang": 3.246, "c_ang": 5.153, "gamma": 120.0}, "atoms": [{"element": "Zr", "neighbours_ang": "6 Zr at 3.186, 6 Zr at 3.246"}]}, "rigid_opening_r2SCAN": {"columns": ["opening_ang", "energy_J_per_m2", "traction_GPa", "largest_moment_muB"], "rows": ["0 | 0.0 | -0.02 | –", "0.15 | 0.046 | 6.15 | –", "0.3 | 0.175 | 10.9 | –", "0.45 | 0.365 | 14.3 | –", "0.6 | 0.597 | 16.5 | –", "0.8 | 0.945 | 18.1 | –", "0.95 | 1.22 | 18.4 | –", "1.05 | 1.405 | 18.3 | –", "1.4 | 2.005 | 15.6 | 0.1", "1.9 | 2.65 | 10.4 | 0.21", "2.6 | 3.181 | 5.02 | 0.29", "3.6 | 3.47 | 1.17 | 0.36", "apart | 3.531 | – | 0.4"]}, "starts_on_the_coarser_mesh_r2SCAN": [{"start": "the rigid cut", "work_J_per_m2": 3.48}, {"start": "a trial of moments", "work_J_per_m2": 3.43, "ended": "as the one given"}, {"start": "a shake of the best", "work_J_per_m2": 3.43}], "relaxed_slab_r2SCAN": {"work_function_eV": 3.96, "moment_muB_per_cell": 1.82, "outermost_atoms_of_either_face": [{"element": "Zr", "depth_ang": 0.0, "moved_outwards_ang": -0.07, "moved_sideways_ang": 0.0, "neighbours_ang": "3 Zr at 3.081, 6 Zr at 3.246", "moment_muB": 0.35}, {"element": "Zr", "depth_ang": 2.45, "moved_outwards_ang": 0.06, "moved_sideways_ang": 0.0, "neighbours_ang": "3 Zr at 3.081, 3 Zr at 3.234, 6 Zr at 3.246", "moment_muB": -0.06}], "structure": {"cell_ang": [[3.246, 0.0, 0.0], [1.623, 2.811, 0.0], [0.0, 0.0, 25.4]], "atoms_ang": ["Zr -1.623 -0.937 6.321", "Zr -1.623 0.937 8.767", "Zr -1.623 -0.937 11.403", "Zr -1.623 0.937 13.979", "Zr -1.623 -0.937 16.615", "Zr -1.623 0.937 19.061"]}}, "notes_on_the_results": {"doubts": ["From either of two starts, a single point for PBEsol's value kept under half the moments of the state that it repeats, so it may be another magnetic state's.", "From either of two starts, a single point for RPBE's value kept under half the moments of the state that it repeats, so it may be another magnetic state's.", "r²SCAN gave the host's atoms at the faces moments of up to 0.4 μB, though the crystal isn't a magnet. It tends to overstate metals' magnetism."]}, "run_times": ["r²SCAN relaxation of the crystal, in VASP (2 atoms): 543 s on 16 vCPUs (AMD EPYC).", "a search of cuts and their faces on the learned potential PET-MAD (6 atoms): 54 s on 16 vCPUs (AMD EPYC).", "r²SCAN relaxation of a slab, in VASP, 2 runs (6 atoms): 287 to 313 s each on 16 vCPUs (AMD EPYC, Intel Xeon).", "r²SCAN relaxation of a slab, from a shake, in VASP (6 atoms): 1,259 s on 16 vCPUs (AMD EPYC).", "r²SCAN single point of the closed cell, in VASP (6 atoms): 232 s on 16 vCPUs (Intel Xeon).", "r²SCAN single point of a slab, in VASP, 2 runs (6 atoms): 328 to 571 s each on 16 vCPUs (AMD EPYC).", "r²SCAN single point of a partly opened cut, in VASP, 11 runs (6 atoms): 219 to 1,049 s each on 16 vCPUs (AMD EPYC, Intel Xeon).", "PBEsol relaxation of the crystal, in VASP (2 atoms): 96 s on 16 vCPUs (Intel Xeon).", "PBEsol single point of the closed cell, in VASP (6 atoms): 64 s on 16 vCPUs (Intel Xeon).", "PBEsol single point of a slab, in VASP, 4 runs (6 atoms): 134 to 271 s each on 16 vCPUs (AMD EPYC).", "PBEsol single point of a partly opened cut, in VASP (6 atoms): 103 s on 16 vCPUs (AMD EPYC).", "RPBE relaxation of the crystal, in VASP (2 atoms): 95 s on 16 vCPUs (AMD EPYC).", "RPBE single point of the closed cell, in VASP (6 atoms): 81 s on 16 vCPUs (AMD EPYC).", "RPBE single point of a slab, in VASP, 4 runs (6 atoms): 144 to 302 s each on 16 vCPUs (AMD EPYC).", "RPBE single point of a partly opened cut, in VASP (6 atoms): 124 s on 16 vCPUs (Intel Xeon).", "r²SCAN+rVV10 single point of the closed cell, in VASP (6 atoms): 339 s on 16 vCPUs (AMD EPYC).", "r²SCAN+rVV10 single point of a slab, in VASP, 2 runs (6 atoms): 360 to 414 s each on 16 vCPUs (AMD EPYC, Intel Xeon).", "r²SCAN+rVV10 single point of a partly opened cut, in VASP (6 atoms): 491 s on 16 vCPUs (AMD EPYC).", "a search of faces in a wider cell on the learned potential PET-MAD, 2 runs (12 to 24 atoms): 83 to 200 s each on 16 vCPUs (AMD EPYC).", "r²SCAN phonons and stiffness of the unstrained crystal, in VASP (36 atoms): 6,465 s on 32 vCPUs (AMD EPYC)."]}